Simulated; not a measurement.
{"formula": "TiMnPt6", "space_group": "P4/mmm", "property": "orbital make-up of the electronic states", "method": {"name": "r²SCAN, with Löwdin's projections of the states", "program": "our DFT code", "known_error": "In our tests on 61 crystals, our DFT code and VASP agreed within 0.05 eV on a centre and 1 point on a share nine times in ten, but another choice of orbitals often changes a share by 10 to 60% of itself, and typically moves a centre by 0.1 eV, or by 0.3 for an early metal's d and 0.7 for a metal's p."}, "notes": ["Our DFT code projects the states on free atoms' orbitals, made orthogonal by Löwdin's method, and our own script averages over energy, so counts and shares are approximate.", "A shell's centre is the mean energy of the middle 80% of its filled states, over all its element's atoms, and its marks are the means around their 10% and 90% points. Its count includes its share of the bonds, so a formally empty shell has one too.", "Energies are from the Fermi level, and states are counted down to −12 eV, or −17 for Ti 3d. A shell may have gaps between its marks, so its centre is a mean and needn't be a level. Weight in a distant band can pull a mark far out, and the centre too.", "Densities of states are of both spins, and are converged to about 5%, except beside narrow peaks and in dips. Those at the Fermi level are averaged over about 0.1 eV, so beside a steep edge they take in its tail.", "The rest of the states lies in shells that aren't named, such as most elements' outer s, or in no orbital, as between the atoms. Most metals' empty p shells aren't projected on, so their neighbours' counts and shares take in part of that weight.", "These states are calculated without spin–orbit coupling, which would split Pt 5d.", "The remaining notes are on the crystal's structure and ground state.", "r²SCAN can give a metal moments that are too large, or that the real one lacks, and can choose the wrong order."], "values": {"filled_shells": {"Ti 3d": {"electrons_per_atom": 2.8, "centre_eV": -3.03, "lower_mark_eV": -6.1, "upper_mark_eV": -0.7}, "Mn 3d": {"electrons_per_atom": 5.4, "centre_eV": -2.94, "lower_mark_eV": -5.2, "upper_mark_eV": -1.1}, "Pt 5d": {"electrons_per_atom": 9.0, "centre_eV": -3.64, "lower_mark_eV": -6.1, "upper_mark_eV": -1.1}}, "states_at_the_fermi_level_per_eV_per_atom": 0.66, "mean_states_per_eV_per_atom_in_ranges_from_the_fermi_level": {"−1.5 to 0 eV": 0.86, "−0.3 to 0 eV": 0.75, "0 to 0.3 eV": 0.52, "0 to 1.5 eV": 0.61}, "shares_at_the_fermi_level_percent": {"Pt 5d": 81, "Ti 3d": 6, "Mn 3d": 4, "the rest": 9}, "states_at_the_fermi_level_per_eV_per_atom_of_its_element": {"Ti 3d": 0.31, "Mn 3d": 0.19, "Pt 5d": 0.72}}, "structure": {"cell": {"a": 3.92, "c": 7.815}, "sites": [["Ti", "1a", 0, 0, 0], ["Mn", "1b", 0, 0, 0.5], ["Pt", "1c", 0.5, 0.5, 0], ["Pt", "1d", 0.5, 0.5, 0.5], ["Pt", "4i", 0, 0.5, 0.2459]], "relaxed_in": "r²SCAN", "starting_structure": "a calculated one from the Alexandria database"}, "ground_state": {"method": "r²SCAN", "program": "our DFT code", "energy_above_hull_meV_per_atom": 0, "magnetic_order": "ferromagnetic"}, "notes_on_the_results": {"notes": ["Within 1.5 eV of the Fermi level the density of states, per eV and atom and averaged over about 0.1 eV, is highest (1.54) at the upper end of that range. Within 1.5 eV of the Fermi level it is lowest (0.12) at +0.70 eV."]}, "run_times": {"this_property": ["Our DFT code, r²SCAN single point with density of states (8 atoms, 405 k-points, 2,601-point k-mesh for the density of states, spin-polarised): 28 s on 16 vCPUs (AMD EPYC)."]}}